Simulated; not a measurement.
{"formula": "KIrCl4", "space_group": "C2/c", "property": "band gap", "method": {"name": "HSE06, without phonons or spin–orbit coupling, but for the values that name the coupling", "program": "dft", "known_error": "We have no test on such crystals, and in our tests on nine compounds of Pd, Pt or Ir without moments, none an oxide, fluoride or chloride, HSE06 missed the measured gap by 0.3 eV on average, either way."}, "notes": ["If this gap lies between the filled and the empty d levels of Ir, excitations within that shell can absorb light far below it.", "HSE06's band edges were sought on its k-mesh, at points where the ground state's bands lie at or near their edges, and where its own levels pointed to a narrower gap. So a place that symmetry doesn't fix is usually taken from those bands, and is only rough.", "The change that spin–orbit coupling makes to the gap is from HSE06 made self-consistent with it.", "Coordinates of k are in the reciprocal axes of the conventional cell."], "caution": "The crystal's structure or ground state is in some doubt; see the notes after the results.", "structure": {"cell": {"a": 9.293, "b": 13.048, "c": 6.153, "beta": 112.64}, "sites": [["K", "4e", 0, 0.1899, 0.25], ["Ir", "4e", 0, 0.5652, 0.25], ["Cl", "8f", 0.1505, 0.438, 0.1593], ["Cl", "8f", 0.1608, 0.3079, 0.6994]], "relaxed_in": "r²SCAN+rVV10", "starting_structure": "a calculated one from the Alexandria database"}, "values": {"band_gap_eV": 3.57, "gap_type": "indirect", "valence_top_at": "zone-boundary point k = (0.5, 0.5, 0)", "conduction_bottom_at": "near k = (0.2, 0.07, 0.43)", "least_direct_gap_eV": 3.65, "least_direct_gap_at": "near k = (0.47, 0.47, −0.33)", "band_gap_with_spin_orbit_eV": 3.46, "least_direct_gap_with_spin_orbit_eV": 3.5}, "ground_state": {"method": "r²SCAN+rVV10", "program": "dft", "energy_above_hull_meV_per_atom": 64, "band_gap_eV": 2.35, "band_gap_with_spin_orbit_eV": 2.24, "magnetic_order": "none"}, "notes_on_the_results": {"notes": ["The remaining notes are on the crystal's structure and ground state.", "The crystal's relaxation moved far from the starting structure."]}, "run_times": {"this_property": ["HSE06 single point with band energies, 2 runs (12 atoms): 17 s (24 k-points, bands at 5 k-points) and 22 s (12 k-points, bands at 4 k-points) on 16 vCPUs (Intel Xeon).", "HSE06+SOC single point with band energies (12 atoms, 12 k-points, bands at 4 k-points): 2.6 min on 16 vCPUs (Intel Xeon).", "Together these used 52 vCPU-minutes."]}}